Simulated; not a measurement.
{"material": "amorphous SiO₂/largely crystalline HfO₂ with an oxide layer of 75% Dy and 25% Gd", "family": "dipole layers between amorphous silica and largely crystalline hafnia", "design": {"dopant": "Gd", "codopant": "Dy", "share": 75}, "added_cations_1e14_per_cm2": {"Dy": 5.44, "Gd": 1.81}, "method": "Learned potentials made this structure. NEP89 quenched the two films, and PET-MAD relaxed them, and then, with every mass set to 25 u, melted the middle of the stack at 5000 K, held it at 3200 K for 4.5 ps, cooled it to 1400 K in 9 ps and then to 100 K, and relaxed it. r²SCAN in VASP at 420 eV (PAW, Γ point, dipole correction) then relaxed it for up to 12 steps, towards 0.12 eV/Å. Atoms tagged 0 stayed where the potentials put them, and those tagged 2 moved as one body. A threshold shift is the vacuum step of a blank, which is the same stack with a layer of HfO₂, less this stack's. The learned potential is poor for open 4f shells, so it melted Y in place of Dy, and only the DFT relaxation tells the two apart. There Dy is trivalent, with its 4f electrons held in the core, so their levels are left out of the gap. The learned potential is poor for open 4f shells, so it melted Y in place of Gd, and only the DFT relaxation tells the two apart. There Gd is trivalent, with its 4f electrons held in the core, so their levels are left out of the gap. Our DFT code has no PAW file of Eu, Gd or Yb with 4f in the core, so VASP calculated these cells. The undoped ones are our DFT code's.", "check_against_measurements": "This method missed its check: for six elements, differences between mean shifts were 0.32 V off, where 0.25 was allowed and predicting no change gives 0.44. That supports a large change's direction, and not its size. The other quantities are unchecked. Measured with Dy alone, in other stacks: about −0.25 V from a 1 nm cap, of which an unknown share reached the interface (Van Elshocht et al., Journal of Vacuum Science and Technology B 27, 209, 2009). Measured with Gd alone, in other stacks: about −0.35 V from a cap of unknown dose, though +0.11 V without the gate's silicon overlayer (Caraveo-Frescas et al., Applied Physics Letters, 2012).", "limits": "There is no silicon channel, gate metal or fixed charge, and the layer was put at the interface by hand. The potentials have no explicit long-range electrostatics. PET-MAD's energies favour large dipoles more than r²SCAN's do, so it probably exaggerates differences between layers. The slab's free faces can set its gap. The melt's height is fixed by an assumed volume for each oxide, which the added thickness mostly repeats.", "note": "This is one small glass. Its step scatters from glass to glass by 0.6 to 1.2 V, depending on the layer, so only the mean of many is a prediction. A state's shares are of its weight inside VASP's PAW spheres, and another division would give other shares.", "caution": "Some of these results are doubtful; see the notes after them.", "zero_of_the_shifts": "The blank only adds HfO₂ to HfO₂, which should shift nothing, yet its vacuum step lies 0.26 ± 0.05 V from that of the stack with no layer, for an unknown cause. So the zero of these shifts is unsure by about that much, and those from the blank were mostly more negative than the measured ones.", "threshold_shift_of_all_cells_V": {"mean": -0.451, "standard_error": 0.075, "cells": 128, "mean_from_the_stack_with_no_layer": -0.186}, "r2SCAN": {"vacuum_step_hafnia_less_silica_eV": -2.187, "slab_gap_eV": 3.499, "highest_filled_state_shares": {"Si": 0.01, "O": 0.96, "Hf": 0.0, "Dy": 0.02, "Gd": 0.01}, "lowest_empty_state_shares": {"Si": 0.0, "O": 0.14, "Hf": 0.86, "Dy": 0.0, "Gd": 0.0}, "threshold_shift_V": 0.274, "largest_force_left_eV_per_angstrom": 0.587, "dopants": {"Dy": {"effective_coordination_number": 5.43, "oxygen_bond_angstrom": 2.247, "share_of_its_oxygens_on_Si": 0.54, "share_of_its_oxygens_on_Hf": 0.5}, "Gd": {"effective_coordination_number": 5.26, "oxygen_bond_angstrom": 2.268, "share_of_its_oxygens_on_Si": 0.62, "share_of_its_oxygens_on_Hf": 0.54}}, "Si_O_Si_bridges": 40, "oxygens_on_one_Si": 16, "O_O_bonds": 0}, "structure_from_the_learned_potentials": {"cell_angstrom": [10.5, 10.5, 29.0], "elements": "Si Si O O O O Si Si O Si Si Si O O Si O O O O O Si Si Si O Si Si O O Si Si O Si O O O O O Si Si O O O O O O O O O O O Si O Si O O O Si O O O Si O O O O O O O O Si Si O O O O O O O O Hf Hf O Hf Hf O O Hf O O Hf Hf O O O Hf O O O O O O O Hf O O Hf Hf Hf Hf O O Hf Hf O O O Hf Hf O O O O O O Hf O O Hf Hf O O O O Hf O O Hf O O O Hf O Hf O Dy O O O O O Dy Dy O O Dy O Gd O O O O Dy Gd Dy", "tags": "01010001011101111101010101100000111011110001101110110101101000011001101012222211222222211221121212121111111222211221222111212212121221111122111111111111111111111111", "positions_angstrom": [[0.085, 1.847, 6.217], [1.038, 8.13, 9.225], [5.733, 1.923, 8.88], [3.862, 5.777, 11.066], [9.48, 2.924, 5.586], [9.494, 8.159, 6.157], [8.336, 3.964, 6.213], [2.229, 0.24, 14.16], [6.788, 7.422, 5.927], [2.851, 4.491, 10.77], [6.841, 1.579, 10.155], [4.829, 4.841, 15.296], [6.843, 3.628, 5.638], [6.147, 7.055, 11.583], [4.594, 7.234, 11.212], [9.358, 1.966, 12.613], [4.018, 8.12, 12.529], [9.014, 2.216, 16.389], [8.656, 5.58, 6.108], [0.94, 8.047, 13.202], [0.212, 9.227, 6.508], [10.35, 4.843, 10.598], [4.4, 2.756, 8.484], [10.322, 4.755, 12.211], [8.275, 7.118, 6.589], [8.862, 7.047, 9.601], [1.108, 8.864, 10.683], [4.267, 8.167, 5.146], [3.259, 9.254, 5.896], [3.869, 7.798, 8.264], [1.657, 8.867, 5.785], [5.261, 3.991, 5.899], [6.322, 5.31, 15.859], [8.846, 5.549, 10.294], [1.466, 0.096, 12.706], [4.216, 2.88, 5.274], [1.951, 1.718, 14.695], [4.513, 8.83, 13.933], [0.717, 8.364, 14.802], [3.607, 3.516, 9.671], [1.594, 2.156, 5.668], [10.28, 0.24, 6.021], [2.362, 7.375, 8.692], [4.558, 7.979, 9.743], [1.46, 9.72, 15.229], [8.092, 7.309, 8.209], [8.281, 1.687, 9.39], [2.534, 3.582, 12.032], [6.945, 2.641, 11.582], [3.715, 9.208, 7.466], [7.853, 2.208, 12.999], [8.486, 8.178, 10.586], [5.203, 6.975, 5.825], [7.262, 1.045, 14.012], [8.313, 3.641, 7.793], [9.53, 9.626, 12.468], [0.533, 9.312, 12.144], [0.012, 2.103, 7.819], [10.446, 6.962, 9.226], [4.516, 6.73, 7.265], [3.172, 1.799, 5.945], [5.078, 5.465, 5.199], [3.427, 1.845, 7.556], [3.905, 8.283, 15.433], [10.117, 3.407, 9.907], [3.462, 0.288, 5.389], [4.916, 3.97, 7.511], [3.782, 10.299, 13.988], [6.6, 0.178, 10.857], [9.313, 2.744, 8.687], [2.965, 7.212, 16.178], [0.502, 9.185, 8.127], [0.417, 2.428, 19.94], [4.295, 4.203, 22.042], [1.819, 2.447, 23.799], [4.628, 5.952, 23.853], [9.878, 2.445, 23.854], [1.819, 5.95, 23.8], [2.741, 7.551, 17.789], [9.388, 5.903, 18.383], [3.185, 9.449, 22.326], [7.068, 9.451, 23.798], [5.773, 7.698, 23.428], [0.521, 4.195, 23.429], [4.295, 0.7, 22.042], [1.768, 7.7, 21.841], [0.52, 7.696, 23.428], [5.348, 7.533, 18.108], [5.694, 2.31, 19.646], [0.524, 0.696, 23.429], [8.436, 9.448, 22.326], [6.481, 2.663, 16.426], [5.642, 5.944, 20.113], [9.548, 0.697, 22.041], [7.918, 3.956, 15.972], [7.018, 7.696, 21.841], [8.15, 9.541, 16.455], [1.819, 9.448, 23.799], [0.269, 3.93, 17.938], [7.069, 5.951, 23.801], [9.73, 8.0, 15.151], [2.561, 9.395, 19.98], [6.784, 4.149, 19.75], [5.514, 4.38, 18.208], [2.88, 4.209, 18.142], [1.596, 7.558, 19.682], [1.586, 4.083, 19.674], [3.184, 5.952, 22.327], [5.77, 0.698, 23.429], [4.627, 9.449, 23.853], [7.066, 2.448, 23.798], [9.448, 2.331, 18.506], [9.122, 9.427, 18.221], [9.878, 5.946, 23.851], [1.768, 4.199, 21.843], [8.032, 7.498, 18.098], [8.434, 2.446, 22.327], [8.435, 5.947, 22.326], [4.625, 2.452, 23.854], [8.217, 9.367, 20.086], [2.904, 2.478, 20.248], [8.192, 5.921, 20.119], [9.545, 4.194, 22.042], [8.202, 2.46, 20.213], [3.185, 2.451, 22.326], [7.018, 0.698, 21.842], [5.616, 9.519, 19.759], [5.77, 4.2, 23.43], [7.298, 0.852, 16.056], [7.015, 4.2, 21.843], [8.202, 4.124, 18.233], [1.768, 0.701, 21.841], [9.546, 7.698, 22.039], [6.708, 7.649, 19.687], [5.57, 0.359, 17.108], [2.941, 6.021, 20.118], [6.757, 0.68, 19.818], [0.037, 7.961, 18.494], [4.296, 7.701, 22.04], [9.878, 9.446, 23.853], [1.766, 0.862, 19.662], [0.054, 0.388, 18.522], [4.288, 5.838, 18.541], [2.93, 0.914, 18.032], [4.627, 2.434, 17.636], [1.539, 7.058, 15.459], [7.996, 0.794, 18.257], [0.435, 5.825, 19.753], [4.023, 3.492, 15.724], [4.899, 5.167, 13.749], [7.554, 7.465, 15.611], [10.076, 5.919, 14.017], [3.824, 5.86, 16.259], [1.432, 5.136, 10.227], [0.797, 2.778, 12.958], [6.106, 8.75, 14.138], [4.21, 9.499, 18.042], [7.998, 6.442, 13.706], [9.043, 5.679, 16.307], [0.601, 4.155, 14.729], [7.757, 3.622, 13.923], [6.684, 5.182, 12.54], [7.451, 9.138, 12.09], [1.771, 3.36, 16.214]]}, "structure_after_r2SCAN": {"cell_angstrom": [10.5, 10.5, 29.0], "elements": "Si Si O O O O Si Si O Si Si Si O O Si O O O O O Si Si Si O Si Si O O Si Si O Si O O O O O Si Si O O O O O O O O O O O Si O Si O O O Si O O O Si O O O O O O O O Si Si O O O O O O O O Hf Hf O Hf Hf O O Hf O O Hf Hf O O O Hf O O O O O O O Hf O O Hf Hf Hf Hf O O Hf Hf O O O Hf Hf O O O O O O Hf O O Hf Hf O O O O Hf O O Hf O O O Hf O Hf O Dy O O O O O Dy Dy O O Dy O Gd O O O O Dy Gd Dy", "tags": "01010001011101111101010101100000111011110001101110110101101000011001101012222211222222211221121212121111111222211221222111212212121221111122111111111111111111111111", "positions_angstrom": [[0.085, 1.847, 6.217], [1.014, 8.075, 9.174], [5.733, 1.923, 8.88], [3.911, 5.756, 10.943], [9.48, 2.924, 5.586], [9.494, 8.159, 6.157], [8.336, 3.964, 6.213], [2.489, 0.07, 13.98], [6.788, 7.422, 5.927], [2.906, 4.489, 10.749], [6.872, 1.495, 10.015], [5.237, 4.38, 14.682], [6.843, 3.628, 5.638], [6.356, 6.912, 11.355], [4.783, 7.109, 11.087], [9.484, 1.736, 12.088], [4.221, 7.956, 12.423], [9.347, 1.749, 15.789], [8.656, 5.58, 6.108], [1.005, 7.89, 13.175], [0.212, 9.227, 6.508], [10.396, 4.876, 10.518], [4.4, 2.756, 8.484], [10.252, 4.636, 12.105], [8.275, 7.118, 6.589], [8.916, 7.068, 9.548], [1.06, 8.717, 10.663], [4.267, 8.167, 5.146], [3.259, 9.254, 5.896], [3.869, 7.798, 8.264], [1.657, 8.867, 5.785], [5.261, 3.991, 5.899], [6.638, 4.88, 15.407], [8.837, 5.582, 10.282], [1.673, -0.126, 12.576], [4.216, 2.88, 5.274], [2.142, 1.549, 14.431], [4.763, 8.683, 13.76], [1.028, 8.197, 14.784], [3.594, 3.462, 9.679], [1.594, 2.156, 5.668], [10.28, 0.24, 6.021], [2.362, 7.375, 8.692], [4.632, 7.954, 9.692], [1.853, 9.523, 15.099], [8.092, 7.309, 8.209], [8.324, 1.606, 9.279], [2.533, 3.635, 12.039], [7.038, 2.554, 11.361], [3.715, 9.208, 7.466], [8.026, 2.004, 12.628], [8.805, 8.262, 10.54], [5.203, 6.975, 5.825], [7.491, 0.759, 13.577], [8.313, 3.641, 7.793], [9.658, 9.536, 12.68], [0.592, 9.177, 12.136], [0.012, 2.103, 7.819], [10.471, 6.836, 9.085], [4.516, 6.73, 7.265], [3.172, 1.799, 5.945], [5.078, 5.465, 5.199], [3.427, 1.845, 7.556], [4.213, 8.022, 15.228], [10.131, 3.455, 9.845], [3.462, 0.288, 5.389], [4.916, 3.97, 7.511], [4.055, 10.157, 13.853], [6.636, 0.079, 10.688], [9.313, 2.744, 8.687], [3.345, 6.777, 15.752], [0.502, 9.185, 8.127], [0.876, 1.882, 19.341], [4.733, 3.647, 21.418], [2.256, 1.892, 23.176], [5.066, 5.397, 23.23], [10.315, 1.89, 23.23], [2.257, 5.394, 23.176], [3.211, 6.926, 17.378], [9.854, 5.428, 17.907], [3.623, 8.894, 21.703], [7.505, 8.895, 23.174], [6.21, 7.143, 22.804], [0.959, 3.639, 22.805], [4.733, 0.145, 21.419], [2.205, 7.144, 21.217], [0.958, 7.14, 22.804], [5.868, 7.001, 17.441], [6.179, 1.832, 19.15], [0.961, 0.14, 22.806], [8.874, 8.893, 21.703], [6.846, 2.198, 15.999], [6.108, 5.466, 19.556], [9.985, 0.141, 21.418], [8.264, 3.54, 15.583], [7.456, 7.14, 21.217], [8.085, 9.046, 16.064], [2.256, 8.892, 23.176], [0.759, 3.437, 17.384], [7.507, 5.395, 23.177], [10.171, 7.964, 15.527], [3.008, 8.855, 19.421], [7.254, 3.595, 19.178], [5.988, 3.892, 17.685], [3.385, 3.788, 17.613], [2.041, 6.992, 19.155], [2.054, 3.537, 19.097], [3.622, 5.396, 21.703], [6.208, 0.143, 22.805], [5.065, 8.893, 23.23], [7.503, 1.892, 23.175], [9.936, 1.802, 17.924], [9.571, 8.87, 17.492], [10.316, 5.391, 23.228], [2.205, 3.643, 21.22], [8.495, 6.984, 17.605], [8.872, 1.89, 21.704], [8.873, 5.391, 21.702], [5.063, 1.896, 23.231], [8.648, 8.856, 19.439], [3.356, 1.93, 19.617], [8.661, 5.382, 19.567], [9.983, 3.639, 21.419], [8.676, 1.907, 19.599], [3.623, 1.895, 21.703], [7.455, 0.142, 21.218], [6.043, 8.897, 19.318], [6.208, 3.644, 22.806], [7.69, 0.467, 15.608], [7.453, 3.644, 21.22], [8.7, 3.61, 17.708], [2.206, 0.145, 21.218], [9.984, 7.142, 21.416], [7.168, 7.174, 19.135], [6.105, 0.012, 17.11], [3.412, 5.464, 19.588], [7.162, 0.12, 19.094], [0.447, 7.411, 18.093], [4.734, 7.145, 21.416], [10.315, 8.89, 23.23], [2.171, 0.3, 19.047], [0.515, -0.17, 17.895], [4.789, 5.353, 18.042], [3.343, 0.382, 17.466], [4.982, 1.991, 17.207], [1.859, 6.781, 15.15], [8.563, 0.288, 17.664], [0.914, 5.259, 19.225], [4.512, 3.019, 15.156], [5.379, 4.792, 13.17], [7.601, 7.028, 15.388], [10.377, 5.784, 13.882], [4.066, 5.374, 15.515], [1.479, 5.158, 10.229], [0.83, 2.57, 12.736], [6.339, 8.63, 13.983], [4.612, 9.02, 17.612], [8.342, 6.409, 13.468], [9.34, 5.309, 15.863], [0.754, 3.928, 14.434], [8.065, 3.368, 13.585], [7.263, 5.096, 12.128], [7.591, 9.168, 12.019], [2.295, 3.305, 15.659]]}, "notes_on_the_results": {"known_limit": "Where our DFT code holds a lanthanide's 4f shell in the core, it uses pslibrary's PAW files with an added f projector. That projector was set by agreement with VASP, so a repeat in VASP isn't wholly independent. "}, "run_times": ["melt and quench of 2 cells with the learned potential PET-MAD, 64 runs (164 atoms): 3,601 to 6,739 s each on 4 vCPUs (AMD EPYC).", "r²SCAN relaxation in VASP, 128 runs (164 atoms): 1,107 to 6,938 s each on 16 vCPUs (AMD EPYC, Intel Xeon).", "HSE06 single point in VASP, 4 runs (164 atoms): 1,391 to 2,169 s each on 16 vCPUs (AMD EPYC, Intel Xeon)."]}